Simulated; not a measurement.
{"formula": "NpPuO5", "space_group": "C2/c", "property": "electric field gradients and quadrupole couplings", "method": {"name": "r²SCAN+U (U = 1 eV on Np and 1 eV on Pu)", "program": "dft", "known_error": "In our tests on 74 crystals, none a known magnet or with a U, 83 quadrupole couplings lay typically 10% from the measured ones, but small ones can be far off, and in four salts with nearly degenerate d orbitals Fe's Mössbauer splittings were mostly 1.6 to 3 times too large."}, "notes": ["The gradients are for atoms at rest. Vzz is the tensor's principal value of largest size. A coupling is the size of eQVzz/h, for the isotope's tabulated quadrupole moment Q (Stone, IAEA, INDC(NDS)-0833, 2021). A site's number counts its element's sites in the structure's order.", "Spin–orbit coupling is left out, which can move the gradients at and beside Np and Pu. In our tests it moved some heavy elements' by next to nothing, and Bi's in Bi₂Se₃ by over half.", "The gradients are those of the magnetic state, whose order, uneven filling of the orbitals or slight distortion can give a site a gradient or an asymmetry that the structure's symmetry forbids. Where it makes a site's atoms differ, the largest is given. An NQR line leaves out the hyperfine field of that order, which would split it.", "The remaining notes are on the crystal's structure and ground state.", "The ground state's moments on neptunium and plutonium are the spins alone, without the orbital moments that spin–orbit coupling brings. The real moments on neptunium and plutonium, and their order, may be quite different, or they may vanish.", "r²SCAN+U can choose the wrong magnetic order, or give one to a crystal that really has none."], "caution": "The crystal's structure or ground state is in some doubt; see the notes after the results.", "values": {"sites": {"Np": {"Vzz_1e21_V_per_m2": null}, "Pu": {"Vzz_1e21_V_per_m2": null}, "O1": {"Vzz_1e21_V_per_m2": 2.0, "asymmetry": 0.36, "Vzz_axis": "along c", "isotope": "17O", "quadrupole_coupling_size_MHz": 1.24, "highest_NQR_line_MHz": 0.363}, "O2": {"Vzz_1e21_V_per_m2": 3.82, "asymmetry": 0.63, "Vzz_axis": "along b (towards a neighbouring Pu)", "isotope": "17O", "quadrupole_coupling_size_MHz": 2.37, "highest_NQR_line_MHz": 0.665}, "O3": {"Vzz_1e21_V_per_m2": 4.14, "asymmetry": 0.11, "Vzz_axis": "towards a neighbouring Np", "isotope": "17O", "quadrupole_coupling_size_MHz": 2.56, "highest_NQR_line_MHz": 0.767}}}, "structure": {"cell": {"a": 9.275, "b": 6.588, "c": 8.176, "beta": 115.54}, "sites": [["Np", "4e", 0, 0.458, 0.25], ["Pu", "4a", 0, 0, 0], ["O", "4e", 0, 0.0983, 0.25], ["O", "8f", 0.0128, 0.2941, 0.9698], ["O", "8f", 0.2225, 0.4634, 0.3526]], "relaxed_in": "r²SCAN+U (U = 1 eV on Np and 1 eV on Pu)", "starting_structure": "a calculated one from the Alexandria database"}, "ground_state": {"method": "r²SCAN+U", "program": "dft", "energy_above_hull_meV_per_atom": 66, "magnetic_order": "ferromagnetic", "kind_of_order_is_decided_in_this_method": false}, "notes_on_the_results": {"notes": ["In 10²¹ V/m², Vzz comes out as +28.5 (asymmetry 0.42) at Np and −51.6 (asymmetry 0.44) at Pu. That isn't given as a value, since the f shell may be partly filled, and this calculation can't be relied on for which of its orbitals are filled.", "By Löwdin's projections, O1's p orbital along the axis of Vzz holds 1.53 electrons, and the two across it 1.62 each on average; O2's p orbital along the axis of Vzz holds 1.47 electrons, and the two across it 1.61 each on average; O3's p orbital along the axis of Vzz holds 1.44 electrons, and the two across it 1.59 each on average. These counts move charge from anions to cations, so they compare only between sites with like neighbours, and to about 0.03 electron. In our tests an imbalance of under 0.2 electron followed the gradient poorly.", "The remaining notes are on the crystal's structure and ground state.", "The magnetic order is undecided, since the lowest states are too close to rank with confidence.", "The gap depends on the order: in r²SCAN+U and on the same k-points, another state, with opposed spins and no net moment, has a gap that is 0.11 eV wider.", "The electrons with a U may settle in several states, and this is the lowest that a search found in this cell."]}, "run_times": {"this_property": ["r²SCAN+U single point with electric field gradients (14 atoms, 192 k-points, spin-polarised): 84 s on 16 vCPUs (Intel Xeon).", "r²SCAN+U single point (14 atoms, 192 k-points, spin-polarised): 89 s on 16 vCPUs (Intel Xeon).", "Together these used 46 vCPU-minutes."]}}